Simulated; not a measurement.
{"formula": "PdAu6In", "space_group": "Amm2", "property": "plasma frequency and Fermi velocity", "method": {"name": "r²SCAN", "program": "The DFT code and BoltzTraP2 26.3.1", "known_error": "In our tests on 28 metals, its plasma frequencies missed the measured ones by 13% in the median and were mostly too high, most of all in the magnets Fe and FeSn, at 1.7 and 2.6 times the measured."}, "notes": ["BoltzTraP2 interpolated the bands from 1704 irreducible k-points. The sums over the Fermi surface are at 300 K, without spin–orbit coupling. The plasma frequency is Drude's, unscreened. All electrons are taken to have one mean free path λ, which isn't calculated. Correlations that make electrons heavier are left out."], "structure": {"cell": {"a": 4.858, "b": 5.741, "c": 10.06}, "sites": [["Pd", "2a", 0, 0, 0], ["Au", "2b", 0.5, 0, 0.1619], ["Au", "2b", 0.5, 0, 0.6638], ["Au", "4d", 0, 0.25, 0.2494], ["Au", "4e", 0.5, 0.2468, 0.9139], ["In", "2a", 0, 0, 0.4984]], "relaxed_in": "r²SCAN", "starting_structure": "a calculated one from the Alexandria database"}, "values": {"plasma_frequency_eV": 6.79, "rms_fermi_velocity_1e5_m_per_s": 10.0, "resistivity_times_mean_free_path_1e-16_ohm_m2": 11.4, "lowest_plasma_frequency_eV": 5.89, "highest_plasma_frequency_eV": 7.63, "resistivity_times_mean_free_path_along_best_axis_1e-16_ohm_m2": 9.54, "resistivity_times_mean_free_path_along_worst_axis_1e-16_ohm_m2": 12.9}, "ground_state": {"method": "r²SCAN", "program": "dft", "energy_above_hull_meV_per_atom": 22, "magnetic_order": "none"}, "notes_on_the_results": {"notes": ["The plasma frequency is 7.63 eV along a, 6.74 along b and 5.89 along c, with a root mean square of 6.79. On their own k-mesh, these sums have 0.31 states per eV and atom at the Fermi level.", "The resistivity times λ is 9.54 × 10⁻¹⁶ Ω m² along a, 12.2 along b and 12.9 along c, with a harmonic mean of 11.4."]}, "run_times": {"this_property": ["r²SCAN single point with band energies (8 atoms, 336 k-points, bands at 92 k-points): 41 s on 4 vCPUs (AMD EPYC).", "r²SCAN single point with band energies, 7 runs (8 atoms, 336 k-points): from 17 s (bands at 266 k-points) to 32 s (bands at 852 k-points) on 16 vCPUs (AMD EPYC), summing to 3.1 min.", "BoltzTraP2, band interpolation and Boltzmann transport, 4 runs (8 atoms, 4 bands): from 10 s (92 irreducible k-points) to 20 s (1,704 irreducible k-points) on 4 vCPUs (Intel Xeon), summing to 52 s.", "Together these used 56 vCPU-minutes."]}}